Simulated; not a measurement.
{"material": "amorphous SiO₂/largely crystalline HfO₂ with an oxide layer of 50% La and 50% Pa", "family": "dipole layers between amorphous silica and largely crystalline hafnia", "design": {"dopant": "La", "codopant": "Pa", "share": 50}, "added_cations_1e14_per_cm2": {"La": 3.63, "Pa": 3.63}, "method": "Learned potentials made this structure. NEP89 quenched the two films, and PET-MAD relaxed them, and then, with every mass set to 25 u, melted the middle of the stack at 5000 K, held it at 3200 K for 4.5 ps, cooled it to 1400 K in 9 ps and then to 100 K, and relaxed it. r²SCAN at 500 eV (PAW, Γ point, dipole correction) then relaxed it for up to 12 steps, towards 0.12 eV/Å. Atoms tagged 0 stayed where the potentials put them, and those tagged 2 moved as one body. The undoped stacks' and crystalline oxides' values were calculated beforehand in the DFT code, with the same PAW files. A threshold shift is the vacuum step of a blank, which is the same stack with a layer of HfO₂, less this stack's.", "check_against_measurements": "This method missed its check: for six elements, differences between mean shifts were 0.32 V off, where 0.25 was allowed and predicting no change gives 0.44. That supports a large change's direction, and not its size. The other quantities are unchecked. No measured shift was compared for Pa.", "limits": "There is no silicon channel, gate metal or fixed charge, and the layer was put at the interface by hand. The potentials have no explicit long-range electrostatics. PET-MAD's energies favour large dipoles more than r²SCAN's do, so it probably exaggerates differences between layers. The slab's free faces can set its gap. The melt's height is fixed by an assumed volume for each oxide, which the added thickness mostly repeats.", "note": "This is one small glass. Its step scatters from glass to glass by 0.6 to 1.2 V, depending on the layer, so only the mean of many is a prediction. A state's shares are as the DFT code divides it among the atoms, and another division would give other shares.", "zero_of_the_shifts": "The blank only adds HfO₂ to HfO₂, which should shift nothing, yet its vacuum step lies 0.26 ± 0.05 V from that of the stack with no layer, for an unknown cause. So the zero of these shifts is unsure by about that much, and those from the blank were mostly more negative than the measured ones.", "threshold_shift_of_all_cells_V": {"mean": -0.387, "standard_error": 0.07, "cells": 128, "mean_from_the_stack_with_no_layer": -0.122}, "r2SCAN": {"vacuum_step_hafnia_less_silica_eV": -1.197, "slab_gap_eV": 2.978, "highest_filled_state_shares": {"Si": 0.03, "O": 0.94, "Hf": 0.0, "Pa": 0.0, "La": 0.02}, "lowest_empty_state_shares": {"Si": 0.0, "O": 0.09, "Hf": 0.0, "Pa": 0.9, "La": 0.0}, "threshold_shift_V": -0.669, "largest_force_left_eV_per_angstrom": 0.178, "dopants": {"La": {"effective_coordination_number": 5.12, "oxygen_bond_angstrom": 2.428, "share_of_its_oxygens_on_Si": 0.47, "share_of_its_oxygens_on_Hf": 0.47}, "Pa": {"effective_coordination_number": 5.74, "oxygen_bond_angstrom": 2.189, "share_of_its_oxygens_on_Si": 0.11, "share_of_its_oxygens_on_Hf": 0.74}}, "Si_O_Si_bridges": 44, "oxygens_on_one_Si": 9, "O_O_bonds": 0}, "structure_from_the_learned_potentials": {"cell_angstrom": [10.5, 10.5, 30.0], "elements": "Si O O O O Si O Si O O O O O O O O Si O O O O Si Si O Si Si Si Si O O O O O O O O O Si O O O Si Si O O O Si O Si Si Si Si O O Si O O O O O O O Si Si O O Si Si O Si O O O O O O O Hf O O O O O O Hf Hf Hf Hf Hf Hf Hf O O Hf Hf Hf Hf Hf Hf Hf Hf Hf Hf O O O O O Hf O O O Hf O O Hf O O O O O O O O O O O O O Hf O O Hf O O O O O Hf O O O O O O Pa O O Pa O O La O Pa O O Pa O La O O La O O La O O O", "tags": "000001100110010111111111100010001000000110111110011101001001010011111110221112121112121112222121111112212212211121221112221222122211222211122112111111111111111111111111", "positions_angstrom": [[9.438, 1.567, 7.491], [3.667, 6.087, 7.65], [10.252, 8.343, 5.871], [7.912, 2.169, 7.644], [0.241, 3.894, 8.772], [9.926, 9.366, 11.903], [6.393, 3.494, 13.682], [0.986, 3.529, 7.399], [6.335, 0.138, 7.406], [5.43, 6.261, 9.418], [4.758, 0.323, 11.546], [3.45, 8.221, 9.174], [4.907, 9.695, 5.514], [1.47, 1.807, 11.162], [9.073, 8.654, 8.37], [9.384, 6.823, 12.912], [9.94, 5.35, 12.688], [6.31, 5.324, 11.704], [9.943, 8.267, 10.723], [3.758, 10.114, 14.174], [0.763, 9.137, 12.755], [7.959, 3.206, 14.017], [5.44, 4.205, 12.514], [4.925, 8.46, 12.775], [9.566, 4.748, 9.669], [6.342, 1.71, 7.761], [2.511, 9.424, 8.584], [1.383, 8.343, 6.074], [6.344, 0.063, 13.66], [2.467, 2.821, 7.521], [5.47, 8.047, 7.454], [5.261, 2.635, 6.945], [7.851, 4.591, 9.738], [9.355, 0.16, 6.71], [1.267, 4.969, 6.725], [10.402, 2.577, 6.635], [9.43, 6.233, 9.111], [3.481, 10.419, 5.926], [10.253, 1.352, 8.885], [1.754, 10.201, 9.767], [8.388, 3.138, 15.57], [2.72, 5.62, 6.404], [2.523, 5.446, 12.826], [10.132, 4.77, 11.163], [5.804, 1.688, 9.311], [7.521, 7.298, 10.271], [1.903, 2.454, 12.628], [7.583, 8.795, 6.125], [6.082, 9.27, 6.59], [5.712, 1.548, 10.923], [4.939, 10.054, 13.038], [8.965, 7.65, 9.627], [2.229, 6.995, 5.64], [3.289, 1.931, 13.269], [9.071, 9.065, 6.781], [2.196, 9.582, 5.355], [2.142, 3.954, 12.207], [1.453, 8.596, 7.68], [3.56, 4.339, 5.738], [8.434, 1.655, 13.651], [3.37, 10.364, 7.566], [9.962, 0.268, 11.105], [4.518, 7.212, 8.463], [3.714, 2.834, 6.424], [7.206, 1.119, 11.438], [9.543, 1.604, 17.665], [7.682, 0.465, 12.852], [6.795, 5.82, 10.254], [1.975, 1.095, 16.44], [0.612, 0.873, 10.188], [2.511, 6.304, 11.424], [3.457, 1.497, 5.494], [0.23, 9.803, 22.618], [3.734, 2.029, 22.826], [4.509, 0.792, 20.081], [5.458, 8.882, 20.928], [1.884, 0.617, 20.47], [7.232, 0.556, 24.207], [9.283, 5.88, 20.596], [7.228, 9.802, 22.62], [6.795, 2.695, 17.636], [3.607, 3.598, 15.8], [1.536, 5.893, 20.527], [5.48, 6.963, 24.638], [5.578, 7.194, 18.657], [3.732, 0.555, 24.206], [8.035, 2.128, 19.206], [3.514, 9.508, 20.368], [7.361, 9.502, 20.363], [1.981, 8.394, 23.103], [8.981, 3.147, 23.122], [8.979, 4.521, 24.592], [1.982, 1.706, 24.642], [5.13, 0.284, 17.865], [5.481, 8.393, 23.102], [0.13, 10.23, 20.611], [0.139, 4.248, 20.299], [7.366, 4.951, 20.417], [3.486, 1.637, 15.212], [3.611, 5.768, 20.724], [1.424, 9.7, 17.21], [7.23, 5.813, 24.217], [3.73, 5.814, 24.216], [1.909, 3.341, 21.124], [8.98, 6.962, 24.638], [5.479, 9.768, 24.569], [2.717, 6.876, 13.882], [1.979, 4.521, 24.591], [5.482, 3.145, 23.123], [6.578, 3.164, 20.265], [10.465, 10.092, 15.862], [8.94, 4.014, 18.809], [0.23, 5.812, 24.216], [5.63, 6.002, 20.72], [3.729, 4.553, 22.637], [0.232, 0.556, 24.206], [3.783, 4.495, 19.254], [6.872, 0.334, 18.907], [7.346, 7.984, 19.171], [0.23, 4.554, 22.636], [5.48, 4.521, 24.591], [7.231, 4.555, 22.636], [0.338, 9.142, 18.872], [0.231, 2.031, 22.827], [8.984, 9.766, 24.57], [1.98, 6.962, 24.636], [1.721, 8.557, 21.003], [3.731, 7.277, 22.821], [0.23, 7.276, 22.819], [8.981, 8.392, 23.103], [6.771, 5.476, 18.479], [4.47, 6.127, 17.097], [1.983, 3.145, 23.122], [8.982, 1.705, 24.644], [7.23, 7.276, 22.82], [7.233, 2.031, 22.828], [0.862, 5.432, 13.531], [0.152, 6.2, 18.263], [0.135, 7.251, 19.957], [5.484, 1.706, 24.645], [1.982, 9.768, 24.571], [5.138, 0.923, 16.015], [9.234, 8.59, 20.975], [3.726, 9.802, 22.618], [8.596, 9.62, 12.808], [5.422, 4.071, 17.003], [8.917, 4.25, 13.306], [9.139, 6.735, 15.924], [3.023, 2.328, 19.611], [5.338, 8.783, 17.402], [8.876, 0.591, 20.376], [0.259, 7.701, 14.562], [4.125, 2.198, 17.914], [10.323, 1.848, 15.806], [9.096, 3.164, 21.033], [0.229, 4.036, 16.288], [8.795, 5.112, 16.92], [1.284, 3.415, 18.746], [2.804, 8.349, 11.778], [3.719, 7.463, 19.602], [2.092, 8.115, 16.316], [4.287, 7.825, 15.237], [6.793, 5.152, 15.916], [3.178, 10.014, 18.366], [2.038, 5.124, 17.263], [4.18, 4.959, 13.177], [5.191, 2.974, 11.466], [0.841, 2.147, 13.888]]}, "structure_after_r2SCAN": {"cell_angstrom": [10.5, 10.5, 30.0], "elements": "Si O O O O Si O Si O O O O O O O O Si O O O O Si Si O Si Si Si Si O O O O O O O O O Si O O O Si Si O O O Si O Si Si Si Si O O Si O O O O O O O Si Si O O Si Si O Si O O O O O O O Hf O O O O O O Hf Hf Hf Hf Hf Hf Hf O O Hf Hf Hf Hf Hf Hf Hf Hf Hf Hf O O O O O Hf O O O Hf O O Hf O O O O O O O O O O O O O Hf O O Hf O O O O O Hf O O O O O O Pa O O Pa O O La O Pa O O Pa O La O O La O O La O O O", "tags": "000001100110010111111111100010001000000110111110011101001001010011111110221112121112121112222121111112212212211121221112221222122211222211122112111111111111111111111111", "positions_angstrom": [[9.438, 1.567, 7.491], [3.667, 6.087, 7.65], [10.252, 8.343, 5.871], [7.912, 2.169, 7.644], [0.241, 3.894, 8.772], [9.89, 9.343, 11.886], [6.424, 3.409, 13.533], [0.986, 3.529, 7.399], [6.335, 0.138, 7.406], [5.431, 6.262, 9.41], [4.671, 0.32, 11.492], [3.45, 8.221, 9.174], [4.907, 9.695, 5.514], [1.5, 1.739, 11.196], [9.073, 8.654, 8.37], [9.324, 6.758, 12.975], [9.923, 5.304, 12.72], [6.31, 5.323, 11.689], [9.961, 8.223, 10.73], [3.637, 10.134, 14.084], [0.691, 9.136, 12.794], [7.957, 3.065, 13.898], [5.432, 4.17, 12.446], [4.898, 8.486, 12.772], [9.552, 4.743, 9.662], [6.342, 1.71, 7.761], [2.511, 9.424, 8.584], [1.383, 8.343, 6.074], [6.286, 0.13, 13.584], [2.467, 2.821, 7.521], [5.47, 8.047, 7.454], [5.261, 2.635, 6.945], [7.84, 4.592, 9.709], [9.355, 0.16, 6.71], [1.267, 4.969, 6.725], [10.402, 2.577, 6.635], [9.43, 6.233, 9.111], [3.481, 10.419, 5.926], [10.253, 1.352, 8.885], [1.742, 10.184, 9.764], [8.295, 2.819, 15.454], [2.72, 5.62, 6.404], [2.512, 5.417, 12.805], [10.063, 4.744, 11.183], [5.711, 1.674, 9.256], [7.523, 7.296, 10.267], [2.026, 2.406, 12.621], [7.583, 8.795, 6.125], [6.082, 9.27, 6.59], [5.628, 1.527, 10.854], [4.867, 10.088, 12.998], [8.965, 7.647, 9.622], [2.229, 6.995, 5.64], [3.498, 2.041, 13.208], [9.071, 9.065, 6.781], [2.196, 9.582, 5.355], [2.094, 3.923, 12.202], [1.453, 8.596, 7.68], [3.56, 4.339, 5.738], [8.494, 1.587, 13.391], [3.37, 10.364, 7.566], [9.946, 0.242, 11.084], [4.518, 7.212, 8.463], [3.714, 2.834, 6.424], [7.129, 1.04, 11.29], [9.487, 1.535, 17.68], [7.616, 0.415, 12.702], [6.794, 5.819, 10.239], [1.885, 0.986, 16.511], [0.612, 0.859, 10.191], [2.468, 6.284, 11.416], [3.457, 1.497, 5.494], [0.275, 9.815, 22.599], [3.779, 2.041, 22.808], [4.457, 0.802, 20.066], [5.504, 8.924, 20.898], [1.869, 0.617, 20.353], [7.278, 0.569, 24.188], [9.322, 5.914, 20.696], [7.274, 9.815, 22.601], [6.996, 3.014, 17.58], [3.519, 3.549, 15.872], [1.657, 5.929, 20.836], [5.526, 6.976, 24.619], [5.633, 7.221, 18.672], [3.777, 0.567, 24.187], [8.092, 2.174, 19.225], [3.548, 9.508, 20.374], [7.386, 9.567, 20.34], [2.026, 8.406, 23.084], [9.027, 3.159, 23.104], [9.025, 4.533, 24.573], [2.028, 1.719, 24.623], [5.126, 0.234, 17.82], [5.527, 8.406, 23.084], [0.139, 10.239, 20.6], [0.242, 4.323, 20.245], [7.455, 4.993, 20.396], [3.319, 1.604, 15.135], [3.674, 5.755, 20.711], [1.464, 9.564, 17.278], [7.276, 5.825, 24.198], [3.776, 5.826, 24.198], [1.949, 3.322, 21.087], [9.026, 6.975, 24.619], [5.525, 9.78, 24.551], [2.712, 6.826, 13.886], [2.024, 4.533, 24.572], [5.528, 3.158, 23.104], [6.63, 3.214, 20.259], [10.436, 9.88, 15.934], [8.985, 4.081, 18.833], [0.276, 5.825, 24.197], [5.711, 6.045, 20.68], [3.774, 4.566, 22.618], [0.277, 0.569, 24.187], [3.854, 4.482, 19.222], [6.86, 0.432, 18.881], [7.372, 8.071, 19.14], [0.275, 4.567, 22.617], [5.526, 4.534, 24.572], [7.277, 4.568, 22.618], [0.373, 9.055, 18.91], [0.277, 2.044, 22.808], [9.029, 9.778, 24.552], [2.025, 6.975, 24.617], [1.762, 8.603, 21.018], [3.777, 7.289, 22.802], [0.275, 7.289, 22.8], [9.027, 8.404, 23.084], [6.804, 5.529, 18.41], [4.446, 6.14, 17.077], [2.028, 3.158, 23.104], [9.027, 1.718, 24.626], [7.276, 7.288, 22.801], [7.278, 2.043, 22.809], [0.86, 5.402, 13.533], [0.439, 5.992, 18.654], [0.249, 7.248, 20.158], [5.529, 1.718, 24.626], [2.027, 9.78, 24.552], [4.952, 0.86, 15.986], [9.249, 8.625, 20.978], [3.772, 9.814, 22.599], [8.486, 9.544, 12.691], [5.26, 4.119, 17.132], [8.972, 4.189, 13.423], [9.785, 6.208, 16.166], [2.986, 2.316, 19.522], [5.393, 8.748, 17.336], [8.896, 0.618, 20.376], [0.197, 7.663, 14.605], [4.362, 2.227, 17.976], [10.278, 1.586, 15.799], [9.18, 3.191, 20.995], [0.112, 3.638, 16.245], [8.58, 4.689, 16.778], [1.334, 3.396, 18.678], [2.753, 8.334, 11.787], [3.767, 7.481, 19.629], [2.081, 7.986, 16.346], [4.306, 7.782, 15.219], [6.739, 5.033, 15.832], [3.226, 9.957, 18.333], [1.714, 5.16, 16.954], [4.171, 4.92, 13.119], [5.171, 2.992, 11.347], [1.155, 1.947, 13.978]]}, "run_times": ["melt and quench of 2 cells with the learned potential PET-MAD, 64 runs (168 atoms): 1,933 to 6,230 s each on 4 vCPUs (AMD EPYC, Intel Xeon).", "r²SCAN relaxation, 128 runs (168 atoms): 371 to 2,107 s each on 16 vCPUs (AMD EPYC, Intel Xeon).", "HSE06 single point, 4 runs (168 atoms): 621 to 896 s each on 16 vCPUs (AMD EPYC, Intel Xeon)."]}